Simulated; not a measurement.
{"formula": "Sr2Bi2O5", "space_group": "Pnma", "property": "surface energy and band edges", "of": {"face": "(1 0 0)", "termination": "O, with Bi at 0.73 Å beneath it as cut"}, "method": {"name": "r²SCAN on a slab, with HSE06 for the band edges that are marked so", "program": "dft", "known_error": "In our tests on ten faces, ionisation energies were on average 0.4 eV off in HSE06 and 0.8 in r²SCAN, and up to 1.1 and 1.7 too low (MgO), and seven faces' affinities 0.3 and 0.4 eV off on average, and up to 0.9 and 1.2; the surface energy is untested."}, "notes": ["The cut breaks 4.2 Sr–O (2.76 Å) bonds per nm², for the two new faces together.", "The slab is bare and stoichiometric. A learned potential (PET-OMat) chose its cut and starting positions, from which r²SCAN relaxed it, with its middle held. A reconstruction may have been missed."], "caution": "The crystal's structure or ground state is in some doubt; see the notes after the results.", "values": {"surface_energy_J_per_m2": 0.18, "ionisation_energy_eV": 5.21, "electron_affinity_eV": 2.53, "ionisation_energy_hse06_eV": 5.58, "electron_affinity_hse06_eV": 2.37, "gap_at_face_eV": 2.67, "tensile_surface_stress_averaged_over_directions_N_per_m": 0.4, "outer_atoms_move_out_from_slab_middle_A": {"O": -0.16}}, "structure": {"cell": {"a": 14.389, "b": 6.184, "c": 7.671}, "sites": [["Sr", "4c", 0.0533, 0.25, 0.1233], ["Sr", "4c", 0.0661, 0.25, 0.6267], ["Bi", "4c", 0.3089, 0.25, 0.3691], ["Bi", "4c", 0.3162, 0.25, 0.8837], ["O", "4c", 0.2582, 0.25, 0.6283], ["O", "8d", 0.0863, 0.5102, 0.3674], ["O", "8d", 0.0928, 0.511, 0.8821]], "relaxed_in": "r²SCAN", "starting_structure": "a calculated one from the Materials Project", "slab": {"atoms": 72, "thickness_A": 28.8, "surface_cell": {"a": 6.18, "b": 7.67, "gamma": 90.0}}}, "ground_state": {"method": "r²SCAN", "program": "dft", "energy_above_hull_meV_per_atom": 0, "magnetic_order": "none"}, "notes_on_the_results": {"notes": ["The values leave out spin–orbit coupling, which takes the crystal's gap from 2.67 to 2.61 eV, and can move both band edges.", "The remaining notes are on the crystal's structure and ground state.", "Learned potentials relaxed some other structures of this formula and put them higher, and DFT didn't calculate them, so one may still be lower.", "Without spin–orbit coupling, a wide gap in r²SCAN of an oxide of Bi is typically within about 10% of the measured edge of absorption."]}, "run_times": {"this_property": ["The learned potential PET-OMat, first guess at the structure, which DFT may not use (36 atoms): 13 s on 4 vCPUs (AMD EPYC).", "The learned potential PET-OMat, screening and relaxations of candidate slabs, 2 runs: 7.0 min (at most 200 atoms, 2 faces) and 13 min (at most 128 atoms, 12 faces) on 16 vCPUs (AMD EPYC).", "r²SCAN relaxation in a fixed cell, 2 runs (9 k-points, cell with vacuum, 5 steps): 22 s (36 atoms) and 54 s (72 atoms) on 16 vCPUs.", "r²SCAN single point, 3 runs (36 atoms): from 22 s (24 k-points) to 38 s (12 k-points, cell with vacuum) on 4 vCPUs, summing to 84 s.", "r²SCAN single point (72 atoms, 12 k-points, cell with vacuum): 56 s on 16 vCPUs (Intel Xeon).", "r²SCAN single point with band energies (72 atoms, 12 k-points, bands at 16 k-points, cell with vacuum): 1.7 min on 16 vCPUs (AMD EPYC).", "r²SCAN single point with band energies (36 atoms, 18 k-points, bands at 1 k-point): 18 s on 4 vCPUs (AMD EPYC).", "HSE06 single point with band energies (36 atoms, 18 k-points, bands at 2 k-points): 31 s on 32 vCPUs (AMD EPYC).", "HSE06 single point (36 atoms, 4 k-points, cell with vacuum): 4.0 min on 16 vCPUs (AMD EPYC).", "Together these used 8.0 vCPU-hours."]}}